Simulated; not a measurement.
{"formula": "C20H14F4N4O2", "space_group": "P-1", "property": "Bader charges", "method": {"name": "r²SCAN+rVV10, with Bader's analysis of the density", "program": "our DFT code", "known_error": "In our tests on over 100 crystals, our DFT code's and VASP's mean charges of an element differed by 0.01 e in the median, and by about 0.3 e at most, in perchlorates, where our DFT code's match a calculation with all the electrons."}, "notes": ["Sites are numbered by element in the order of the structure's list, and are given only where an element's atoms differ by 0.05 e or more.", "A Bader charge is not an oxidation state: in a salt it's usually smaller, and in an alloy it also counts how the atoms share the space.", "Our own script averages the atoms' charges, and gives any maximum of the density on a bond between two like atoms of a non-metal or metalloid to those atoms.", "The remaining notes are on the crystal's structure and ground state.", "In a crystal of molecules, the gap in r²SCAN+rVV10 was typically 35 to 45% narrower than by G₀W₀ in our tests."], "values": {"mean_charges_e": {"C": 0.42, "H": 0.14, "O": -1.24, "N": -1.29, "F": -0.68}, "charges_of_unlike_sites_e": {"C1": 0.08, "C2": 0.54, "C3": 0.42, "C4": -0.04, "C5": 1.53, "C6": -0.03, "C7": 0.57, "C8": 0.56, "C9": -0.01, "C10": 0.56, "H1": 0.08, "H2": 0.07, "H3": 0.09, "H4": 0.49, "H5": 0.07, "H6": 0.1, "H7": 0.09}, "mean_basin_volumes_Å3": {"C": 8.8, "H": 5.5, "O": 18.6, "N": 13.7, "F": 14.6}}, "structure": {"cell": {"a": 5.337, "b": 7.053, "c": 10.959, "alpha": 88.44, "beta": 85.87, "gamma": 78.34}, "sites": [["C", "2i", 0.0193, 0.1755, 0.4353], ["C", "2i", 0.0563, 0.7369, 0.9672], ["C", "2i", 0.0451, 0.3541, 0.3601], ["C", "2i", 0.0806, 0.1739, 0.7946], ["C", "2i", 0.1258, 0.6882, 0.8351], ["C", "2i", 0.1716, 0.7387, 0.1732], ["C", "2i", 0.1988, 0.8424, 0.4921], ["C", "2i", 0.216, 0.0131, 0.4297], ["C", "2i", 0.2433, 0.6976, 0.0511], ["C", "2i", 0.2523, 0.1336, 0.8861], ["H", "2i", 0.1257, 0.5333, 0.622], ["H", "2i", 0.1455, 0.1359, 0.701], ["H", "2i", 0.2143, 0.4059, 0.3843], ["H", "2i", 0.2559, 0.2843, 0.1889], ["H", "2i", 0.3128, 0.7022, 0.241], ["H", "2i", 0.4395, 0.6385, 0.0204], ["H", "2i", 0.4488, 0.0589, 0.8659], ["O", "2i", 0.3502, 0.6514, 0.792], ["N", "2i", 0.0767, 0.313, 0.2309], ["N", "2i", 0.1884, 0.1812, 0.0027], ["F", "2i", 0.3998, 0.6936, 0.4809], ["F", "2i", 0.4312, 1.0211, 0.3604]], "relaxed_in": "r²SCAN+rVV10", "starting_structure": "a measured one from the Crystallography Open Database"}, "ground_state": {"method": "r²SCAN+rVV10", "program": "our DFT code", "energy_above_hull_meV_per_atom": 302, "magnetic_order": "none"}, "run_times": {"this_property": ["Our DFT code, r²SCAN+rVV10 single point with Bader charges (44 atoms, 112 k-points): 26 s on 16 vCPUs (AMD EPYC)."]}}